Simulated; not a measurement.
{"formula": "Ir3Ga7", "space_group": "Im-3m", "property": "electric field gradients and quadrupole couplings", "method": {"name": "r²SCAN", "program": "dft", "known_error": "These runs use's own PAW data, which differ from the ground state's."}, "notes": ["The gradients are for atoms at rest. Vzz is the tensor's principal value of largest size. A coupling is the size of eQVzz/h, for the isotope's tabulated quadrupole moment Q (Stone, IAEA, INDC(NDS)-0833, 2021). A site's number counts its element's sites in the structure's order.", "Spin–orbit coupling is left out, which can move the gradients at and beside Ir. In our tests it moved some heavy elements' by next to nothing, and Bi's in Bi₂Se₃ by over half."], "caution": "Some of these results are doubtful; see the notes after them.", "structure": {"cell": {"a": 8.768}, "sites": [["Ir", "12e", 0.3423, 0, 0], ["Ga", "12d", 0.25, 0, 0.5], ["Ga", "16f", 0.1552, 0.1552, 0.1552]], "relaxed_in": "r²SCAN", "starting_structure": "a calculated one from the Alexandria database"}, "values": {"sites": {"Ir": {"Vzz_1e21_V_per_m2": -19.0, "asymmetry": 0.0, "Vzz_axis": "along ⟨100⟩ (towards a neighbouring Ir)", "isotope": "191Ir", "quadrupole_coupling_size_MHz": 374, "highest_NQR_line_MHz": 187}, "Ga1": {"Vzz_1e21_V_per_m2": -17.0, "asymmetry": 0.0, "isotope": "69Ga", "quadrupole_coupling_size_MHz": 70.2, "highest_NQR_line_MHz": 35.1}, "Ga2": {"Vzz_1e21_V_per_m2": 12.1, "asymmetry": 0.0, "isotope": "69Ga", "quadrupole_coupling_size_MHz": 50.0, "highest_NQR_line_MHz": 25.0}}}, "ground_state": {"method": "r²SCAN", "program": "dft", "energy_above_hull_meV_per_atom": 88, "magnetic_order": "none"}, "notes_on_the_results": {"notes": ["Among the atoms of Ir, Vzz lies along 3 different directions.", "By Löwdin's projections in the DFT code, Ir's d orbitals hold 8.13 electrons, and dxy + dx²−y² − (dxz + dyz)/2 − dz² is +0.05, with z along the axis of Vzz. These counts move charge from anions to cations, so they compare only between sites with like neighbours, and to about 0.03 electron. A positive imbalance makes Vzz more positive, but uneven p orbitals, which aren't counted, often outweigh it.", "The gradient at Ir is less sure than the known error says.", "At Ga1 and Ga2, a coarser mesh of k-points may change the gradient by up to a quarter, or by 0.04 × 10²¹ V/m² where it is small."]}, "run_times": {"this_property": ["r²SCAN single point with electric field gradients (20 atoms, 9×9×9 k-mesh): 42 s on 4 vCPUs (Intel Xeon).", "r²SCAN single point with electric field gradients on a coarser k-mesh as a check (20 atoms, 7×7×7 k-mesh): 28 s on 4 vCPUs (Intel Xeon).", "r²SCAN single point (20 atoms, 7×7×7 k-mesh): 49 s on 4 vCPUs (Intel Xeon).", "Together these used 7.9 vCPU-minutes."]}}